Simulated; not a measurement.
{"material": "amorphous Al₀.₉Hf₀.₁O₁.₅₅ on monolayer MoS₂", "family": "amorphous insulators on monolayer channels", "design": {"channel": "MoS2", "host": "Al", "guest": "Hf", "share": 0.1, "nitrogen": 0}, "what": "one periodic stack of amorphous Al₀.₉Hf₀.₁O₁.₅₅ and monolayer MoS₂, with two interfaces", "formula": "Al46Hf5Mo12H8O83S24", "method": "A stack is periodic, with one perfect trigonal prismatic sheet of 12 formula units between the two faces of a film of the insulator. The film was melted and quenched alone by the learned potential PET-MAD, with every mass set to 25 u, and four hydrogens on each face, which extra anions balance (two H₂O in an oxide). Restraints kept it within 21 Å, the anions apart, and each hydrogen on an anion near its face. That potential, with D3's dispersion, laid the sheet on the film and set the stack's height. Then r²SCAN+rVV10 relaxed its atoms for up to about eight steps at Γ, and r²SCAN at one other k-point lined up the sheet and the film's middle by the potentials at their atoms. The insulator's edges are medians over 6 cells of the glass alone, which PET-MAD quenched and r²SCAN relaxed. They are from PBE0 with 1/ε∞ of exact exchange, in one snapshot of PET-MAD's zero-point and 300 K vibrations. The sheet is cut from the 2H crystal, as r²SCAN+rVV10 relaxes that. Its edges are the free sheet's in HSE06, each moved as spin–orbit coupling moves r²SCAN's. The code is our DFT code, but for the crystal, the spin–orbit shifts and the glass's ε∞, which are VASP's.", "check_against_measurements": {"summary": "This method failed its check, against 20 barriers for holes by photoemission on MoS₂ and WS₂ of one or more layers. A change of insulator was 1.31 eV off (root mean square), where 0.5 was allowed and predicting no change gives 1.28. The values were 1.0 eV off, and the worst, one each of TiO₂ and ZnO, 2.5 eV. Three changes of channel on silica were 0.95 eV off, against 0.57. Six conduction edges by internal photoemission were from 0.4 eV too low to 1.4 eV too high. These figures are from before hydrogen was tethered to the anions in the melt. The channel's gap, which the barrier for electrons subtracts, is unchecked, as are the density, the permittivity and the bonds.", "properties": {}}, "caveats": ["The barriers rest on the dipoles of the film's faces, which the potential and the assumed amount of hydrogen set, and the standard errors leave that out. The potential feels no long-range field, and nothing keeps a film unpolarised. So a stack's barriers are for the film's middle, between faces whose own can differ by 2 eV. An insulator that is grown on a sheet may meet it quite differently, and its screening of the sheet's gap isn't included.", "A stack has a gap if r²SCAN gives it over 0.3 eV at its one k-point. The others are averaged in, and the mean is unsound if they are the majority.", "By our own rule, a cell is partly crystallised if its cations' strongest Bragg peak is over half a perfect crystal's. Glassy ones have 0.15 to 0.4 of it, and some lie between.", "The hybrid's gaps of these glasses can miss those of real films by about 2 eV either way. Silica's is 9.9 eV against a measured 8.9 (Afanas'ev and Stesmans, 2000).", "The quick quench leaves defects in some films, such as molecules of water, or silicon with under four anions."], "against_photoemission": "This very pair wasn't compared. In the check's Al₂O₃ on monolayer MoS₂, the insulator's conduction edge over the channel's valence edge is 0.31 eV above one group's measured value, and the barrier for holes is 0.61 eV below one group's measured value. In the check's Al₂O₃ on multilayer MoS₂, the barrier for holes is within 0.1 eV of the median of 2 series of measurements (whose values span 0.0 eV). This design may miss by another amount.", "this_stack": {"electron_barrier_ev": 2.31, "hole_barrier_ev": 2.709, "r2scan_gap_at_one_k_point_ev": 2.12}, "mean_of_all_stacks": {"electron_barrier_ev": 2.239, "hole_barrier_ev": 2.779, "percent_with_a_gap": 100.0}, "partly_crystallised": false, "strongest_bragg_peak_of_the_cations": 0.185, "closest_pair_across_without_hydrogen": {"atoms": "S–O", "angstrom": 2.84}, "hydrogens_on_no_anion": 0, "oxygens_with_two_or_more_hydrogens": 1, "quench_ps": 13.8, "structure_from_learned_potential": {"lattice_angstrom": [[11.0, 0.0, 0.0], [-5.5, 9.526, 0.0], [0.0, 0.0, 24.143]], "sites_fractional": [["Mo", 0.1745, 0.6822, 0.0706], ["S", 0.8404, 0.3487, 0.006], ["S", 0.8422, 0.3501, 0.1351], ["Mo", 0.3435, 0.0173, 0.0716], ["S", 0.0075, 0.6827, 0.0061], ["S", 0.007, 0.6806, 0.1348], ["Mo", 0.1747, 0.1857, 0.0704], ["S", 0.8411, 0.8491, 0.0065], ["S", 0.8411, 0.85, 0.1356], ["Mo", 0.342, 0.5169, 0.0709], ["S", 0.0072, 0.1827, 0.0059], ["S", 0.0076, 0.1843, 0.135], ["Mo", 0.5086, 0.8492, 0.0708], ["S", 0.1754, 0.5163, 0.0061], ["S", 0.1742, 0.5159, 0.1349], ["Mo", 0.5089, 0.3504, 0.0713], ["S", 0.1753, 0.016, 0.0082], ["S", 0.175, 0.0206, 0.1336], ["Mo", 0.6746, 0.6825, 0.071], ["S", 0.343, 0.3508, 0.0064], ["S", 0.3411, 0.3508, 0.1353], ["Mo", 0.8409, 0.0161, 0.0709], ["S", 0.5089, 0.683, 0.0067], ["S", 0.508, 0.683, 0.1354], ["Mo", 0.6751, 0.1833, 0.0712], ["S", 0.3421, 0.8504, 0.0068], ["S", 0.3418, 0.8488, 0.1352], ["Mo", 0.8408, 0.5149, 0.0703], ["S", 0.5091, 0.1844, 0.0075], ["S", 0.5092, 0.1839, 0.136], ["Mo", 0.0065, 0.8482, 0.0711], ["S", 0.6745, 0.5161, 0.0065], ["S", 0.6765, 0.517, 0.1353], ["Mo", 0.0075, 0.3497, 0.0703], ["S", 0.6744, 0.0164, 0.0065], ["S", 0.6743, 0.016, 0.1355], ["O", 0.7478, 0.2132, 0.8499], ["Al", 0.5641, 0.1156, 0.8355], ["Al", 0.8599, 0.1802, 0.3125], ["Al", 0.7587, 0.7057, 0.5937], ["O", 0.7205, 0.2395, 0.6946], ["O", 0.8598, 0.4404, 0.6056], ["O", 0.3659, 0.3568, 0.5998], ["Al", 0.138, 0.8964, 0.5974], ["O", 0.7465, 0.0118, 0.4515], ["O", 0.5746, 0.7299, 0.445], ["Al", 0.2389, 0.1745, 0.5681], ["O", 0.9302, 0.3819, 0.7531], ["O", 0.967, 0.9522, 0.4409], ["Al", 0.4161, 0.3552, 0.6691], ["O", 0.023, 0.8691, 0.3362], ["Al", 0.2046, 0.4028, 0.5041], ["Al", 0.3402, 0.9085, 0.4629], ["Al", 0.4122, 0.4782, 0.306], ["O", 0.5391, 0.8388, 0.3081], ["O", 0.0283, 0.5245, 0.8741], ["Al", 0.6249, 0.1922, 0.3931], ["O", 0.981, 0.7854, 0.8509], ["Al", 0.9139, 0.4734, 0.327], ["Al", 0.9817, 0.1625, 0.5842], ["Al", 0.8458, 0.7232, 0.3325], ["O", 0.8838, 0.9881, 0.8423], ["O", 0.2975, 0.2081, 0.7083], ["O", 0.3745, 0.7204, 0.6316], ["Al", 0.9827, 0.6377, 0.8344], ["O", 0.941, 0.3538, 0.2941], ["O", 0.3782, 0.8224, 0.7407], ["O", 0.3606, 0.697, 0.3863], ["O", 0.01, 0.5618, 0.3908], ["O", 0.2482, 0.4853, 0.7804], ["O", 0.7464, 0.7192, 0.6717], ["Hf", 0.814, 0.4894, 0.4358], ["O", 0.4422, 0.5199, 0.6898], ["Al", 0.8801, 0.2206, 0.711], ["O", 0.7664, 0.8916, 0.3613], ["O", 0.5905, 0.7079, 0.5855], ["O", 0.2444, 0.715, 0.468], ["O", 0.12, 0.4802, 0.5418], ["O", 0.8829, 0.2289, 0.533], ["O", 0.5981, 0.9556, 0.6701], ["O", 0.3929, 0.96, 0.5275], ["Al", 0.5903, 0.9235, 0.7444], ["Al", 0.758, 0.0516, 0.5212], ["O", 0.6303, 0.9894, 0.5714], ["O", 0.6036, 0.208, 0.5935], ["O", 0.5832, 0.3728, 0.6752], ["Al", 0.6133, 0.6316, 0.721], ["O", 0.2152, 0.4091, 0.4288], ["O", 0.349, 0.0678, 0.3066], ["Al", 0.9259, 0.7698, 0.6869], ["Al", 0.1242, 0.6362, 0.5198], ["O", 0.5582, 0.7465, 0.7446], ["Al", 0.6838, 0.1233, 0.6347], ["O", 0.0972, 0.1249, 0.6244], ["O", 0.9884, 0.2622, 0.8327], ["Al", 0.95, 0.9164, 0.5136], ["O", 0.8288, 0.4794, 0.8187], ["O", 0.9831, 0.1782, 0.3683], ["Al", 0.2162, 0.7152, 0.6379], ["O", 0.1596, 0.8706, 0.2323], ["O", 0.9434, 0.5312, 0.5007], ["O", 0.0093, 0.9371, 0.7271], ["O", 0.4354, 0.068, 0.887], ["O", 0.8742, 0.9987, 0.5495], ["Al", 0.0928, 0.7824, 0.2925], ["O", 0.6504, 0.5157, 0.5817], ["O", 0.5201, 0.2208, 0.7889], ["O", 0.4024, 0.22, 0.5177], ["O", 0.3908, 0.5124, 0.5054], ["O", 0.1023, 0.6848, 0.7771], ["O", 0.246, 0.9855, 0.7828], ["O", 0.755, 0.3761, 0.3653], ["O", 0.0538, 0.23, 0.7239], ["O", 0.149, 0.5706, 0.6827], ["O", 0.483, 0.2368, 0.3951], ["Al", 0.7147, 0.8842, 0.2894], ["O", 0.92, 0.6261, 0.2974], ["Hf", 0.3449, 0.6225, 0.723], ["O", 0.1974, 0.8726, 0.4169], ["O", 0.2983, 0.0675, 0.6081], ["O", 0.7391, 0.7356, 0.279], ["O", 0.1204, 0.9775, 0.5349], ["O", 0.5891, 0.9768, 0.8148], ["Hf", 0.0386, 0.9666, 0.8193], ["Al", 0.1665, 0.2722, 0.3787], ["O", 0.9506, 0.8024, 0.6132], ["O", 0.4757, 0.5243, 0.3732], ["Al", 0.5479, 0.835, 0.6126], ["O", 0.55, 0.4892, 0.2644], ["Hf", 0.7001, 0.3956, 0.7485], ["Al", 0.1876, 0.7002, 0.3954], ["Al", 0.9258, 0.3974, 0.5504], ["Al", 0.6853, 0.3886, 0.6158], ["O", 0.1673, 0.8289, 0.6745], ["Al", 0.8778, 0.0257, 0.4066], ["Al", 0.6949, 0.6701, 0.4557], ["O", 0.6282, 0.4878, 0.4669], ["Al", 0.1017, 0.9534, 0.3995], ["O", 0.205, 0.1352, 0.3972], ["O", 0.3312, 0.5621, 0.2772], ["Al", 0.5212, 0.3041, 0.4644], ["O", 0.4889, 0.995, 0.4189], ["Al", 0.3461, 0.1911, 0.3479], ["O", 0.8055, 0.6632, 0.4016], ["Al", 0.2338, 0.8462, 0.7456], ["O", 0.2133, 0.7377, 0.3199], ["O", 0.806, 0.7428, 0.5156], ["O", 0.1516, 0.7436, 0.5759], ["Al", 0.4891, 0.5202, 0.5668], ["Hf", 0.5814, 0.8875, 0.3934], ["Al", 0.3581, 0.7079, 0.3099], ["Al", 0.3383, 0.168, 0.7756], ["O", 0.8857, 0.594, 0.7074], ["Al", 0.9068, 0.3673, 0.8319], ["Al", 0.804, 0.0861, 0.8231], ["Al", 0.1055, 0.1146, 0.6961], ["Al", 0.4037, 0.5722, 0.4269], ["O", 0.6747, 0.281, 0.4619], ["Al", 0.1333, 0.3058, 0.7893], ["O", 0.7839, 0.0637, 0.75], ["O", 0.1835, 0.0405, 0.8911], ["Al", 0.4393, 0.1094, 0.5625], ["O", 0.875, 0.1788, 0.6372], ["O", 0.1336, 0.2385, 0.5336], ["O", 0.6343, 0.524, 0.7662], ["Al", 0.014, 0.5518, 0.7255], ["O", 0.2049, 0.1956, 0.8073], ["O", 0.8218, 0.0482, 0.2646], ["O", 0.2821, 0.3015, 0.321], ["O", 0.7049, 0.1087, 0.3571], ["H", 0.1073, 0.9052, 0.2126], ["H", 0.3051, 0.0347, 0.2708], ["H", 0.5308, 0.4573, 0.2266], ["H", 0.6613, 0.6344, 0.2664], ["H", 0.2113, 0.1372, 0.8985], ["H", 0.4342, 0.0042, 0.9146], ["H", 0.1185, 0.5421, 0.8868], ["H", 0.2754, 0.0407, 0.8881]]}, "structure_after_r2scan": {"lattice_angstrom": [[11.0, 0.0, 0.0], [-5.5, 9.526, 0.0], [0.0, 0.0, 24.143]], "sites_fractional": [["Mo", 0.1555, 0.7486, 0.0735], ["S", 0.8227, 0.4143, 0.0084], ["S", 0.8216, 0.4159, 0.1381], ["Mo", 0.3231, 0.0826, 0.074], ["S", 0.9893, 0.749, 0.0082], ["S", 0.9861, 0.7456, 0.1371], ["Mo", 0.1553, 0.2504, 0.0751], ["S", 0.8227, 0.916, 0.0086], ["S", 0.8218, 0.9147, 0.1382], ["Mo", 0.3227, 0.5827, 0.0744], ["S", 0.9899, 0.2495, 0.0095], ["S", 0.9876, 0.2491, 0.1394], ["Mo", 0.4905, 0.9159, 0.0731], ["S", 0.1562, 0.5817, 0.0095], ["S", 0.1554, 0.583, 0.139], ["Mo", 0.4886, 0.4154, 0.0737], ["S", 0.1555, 0.0851, 0.0108], ["S", 0.155, 0.0815, 0.1387], ["Mo", 0.656, 0.749, 0.0731], ["S", 0.3212, 0.4155, 0.0097], ["S", 0.3234, 0.4167, 0.1394], ["Mo", 0.823, 0.0825, 0.0739], ["S", 0.4885, 0.7479, 0.0088], ["S", 0.4907, 0.7503, 0.1384], ["Mo", 0.6558, 0.2488, 0.0734], ["S", 0.3223, 0.9156, 0.0092], ["S", 0.325, 0.9152, 0.1374], ["Mo", 0.8217, 0.5812, 0.0723], ["S", 0.4886, 0.249, 0.009], ["S", 0.4898, 0.2492, 0.1386], ["Mo", 0.988, 0.9145, 0.0735], ["S", 0.6542, 0.5814, 0.0082], ["S", 0.6569, 0.5829, 0.1374], ["Mo", 0.9889, 0.4155, 0.074], ["S", 0.6573, 0.0829, 0.0086], ["S", 0.6561, 0.0824, 0.1383], ["O", 0.7524, 0.1942, 0.8489], ["Al", 0.5688, 0.0976, 0.8351], ["Al", 0.8659, 0.1677, 0.3115], ["Al", 0.7631, 0.688, 0.593], ["O", 0.7246, 0.221, 0.6942], ["O", 0.8637, 0.4224, 0.6044], ["O", 0.3704, 0.3381, 0.5993], ["Al", 0.142, 0.8775, 0.597], ["O", 0.7506, 0.9952, 0.4507], ["O", 0.5779, 0.7137, 0.4436], ["Al", 0.2431, 0.1559, 0.5676], ["O", 0.9365, 0.3631, 0.7519], ["O", 0.9731, 0.9395, 0.4405], ["Al", 0.4197, 0.3358, 0.6687], ["O", 0.0276, 0.8562, 0.3365], ["Al", 0.2098, 0.3857, 0.5034], ["Al", 0.3452, 0.8931, 0.4619], ["Al", 0.4176, 0.4639, 0.3042], ["O", 0.545, 0.826, 0.3071], ["O", 0.0357, 0.5065, 0.8714], ["Al", 0.6303, 0.1783, 0.3916], ["O", 0.9767, 0.7612, 0.8468], ["Al", 0.918, 0.4608, 0.3251], ["Al", 0.987, 0.1458, 0.5839], ["Al", 0.8503, 0.7115, 0.3324], ["O", 0.8874, 0.9684, 0.842], ["O", 0.3015, 0.1891, 0.7083], ["O", 0.38, 0.7022, 0.6305], ["Al", 0.9852, 0.6168, 0.8321], ["O", 0.9456, 0.3408, 0.2925], ["O", 0.3815, 0.8026, 0.74], ["O", 0.364, 0.6817, 0.384], ["O", 0.015, 0.5479, 0.3887], ["O", 0.2517, 0.4649, 0.7799], ["O", 0.7493, 0.6994, 0.6712], ["Hf", 0.8188, 0.4742, 0.4345], ["O", 0.4452, 0.5008, 0.6889], ["Al", 0.8849, 0.201, 0.7108], ["O", 0.7722, 0.8767, 0.3602], ["O", 0.5956, 0.6907, 0.5848], ["O", 0.2491, 0.6995, 0.4661], ["O", 0.1253, 0.4636, 0.5405], ["O", 0.8888, 0.2127, 0.5322], ["O", 0.6018, 0.9372, 0.6698], ["O", 0.3999, 0.9423, 0.5265], ["Al", 0.5934, 0.9043, 0.7441], ["Al", 0.7632, 0.0356, 0.5205], ["O", 0.6367, 0.9729, 0.5711], ["O", 0.6079, 0.19, 0.5931], ["O", 0.587, 0.3541, 0.674], ["Al", 0.6162, 0.6122, 0.7205], ["O", 0.2203, 0.3935, 0.4279], ["O", 0.3724, 0.0691, 0.3034], ["Al", 0.9284, 0.7501, 0.6863], ["Al", 0.1306, 0.62, 0.5184], ["O", 0.562, 0.7272, 0.7444], ["Al", 0.6883, 0.1052, 0.6344], ["O", 0.1018, 0.1066, 0.6238], ["O", 0.9923, 0.2422, 0.8319], ["Al", 0.9547, 0.8999, 0.5129], ["O", 0.8318, 0.4578, 0.8173], ["O", 0.988, 0.1637, 0.3673], ["Al", 0.2222, 0.6974, 0.6369], ["O", 0.1634, 0.8788, 0.2344], ["O", 0.9493, 0.5156, 0.4993], ["O", 0.0131, 0.9176, 0.7264], ["O", 0.4438, 0.0575, 0.8874], ["O", 0.8798, 0.9829, 0.5486], ["Al", 0.0968, 0.7724, 0.291], ["O", 0.6548, 0.4983, 0.5807], ["O", 0.5233, 0.2008, 0.7881], ["O", 0.4071, 0.2012, 0.517], ["O", 0.3959, 0.4957, 0.5047], ["O", 0.1055, 0.6645, 0.7752], ["O", 0.2496, 0.9652, 0.7829], ["O", 0.7596, 0.3623, 0.3637], ["O", 0.058, 0.2093, 0.7238], ["O", 0.1536, 0.5511, 0.6811], ["O", 0.4884, 0.222, 0.3951], ["Al", 0.7203, 0.8711, 0.2884], ["O", 0.9255, 0.6152, 0.296], ["Hf", 0.348, 0.603, 0.7227], ["O", 0.2035, 0.8587, 0.4154], ["O", 0.3027, 0.0485, 0.6072], ["O", 0.7449, 0.7227, 0.2777], ["O", 0.1246, 0.9587, 0.5342], ["O", 0.5908, 0.957, 0.8143], ["Hf", 0.0419, 0.9468, 0.819], ["Al", 0.1714, 0.2574, 0.3772], ["O", 0.9544, 0.7843, 0.6128], ["O", 0.4794, 0.5098, 0.3716], ["Al", 0.5531, 0.818, 0.6121], ["O", 0.5579, 0.4714, 0.2656], ["Hf", 0.7028, 0.3748, 0.7474], ["Al", 0.1925, 0.6861, 0.3933], ["Al", 0.9305, 0.3813, 0.5491], ["Al", 0.6894, 0.371, 0.6147], ["O", 0.1723, 0.8101, 0.6735], ["Al", 0.8827, 0.0111, 0.4058], ["Al", 0.6984, 0.6538, 0.4553], ["O", 0.6332, 0.4717, 0.4657], ["Al", 0.1076, 0.9401, 0.3995], ["O", 0.2117, 0.1215, 0.3954], ["O", 0.3396, 0.5504, 0.2751], ["Al", 0.5271, 0.288, 0.4644], ["O", 0.4939, 0.9797, 0.4177], ["Al", 0.3552, 0.1809, 0.3467], ["O", 0.8102, 0.649, 0.4012], ["Al", 0.2372, 0.8269, 0.7448], ["O", 0.2187, 0.7268, 0.3171], ["O", 0.8106, 0.7267, 0.5146], ["O", 0.1568, 0.7258, 0.575], ["Al", 0.493, 0.503, 0.5667], ["Hf", 0.5858, 0.8725, 0.3923], ["Al", 0.3636, 0.6953, 0.3078], ["Al", 0.3415, 0.1477, 0.7756], ["O", 0.8887, 0.5743, 0.7063], ["Al", 0.9116, 0.3476, 0.8305], ["Al", 0.8077, 0.0665, 0.8229], ["Al", 0.1098, 0.0948, 0.6956], ["Al", 0.4076, 0.5563, 0.4256], ["O", 0.6816, 0.2663, 0.4607], ["Al", 0.1379, 0.2849, 0.7893], ["O", 0.787, 0.0445, 0.7497], ["O", 0.1831, 0.003, 0.8926], ["Al", 0.444, 0.0906, 0.5619], ["O", 0.8796, 0.1604, 0.6369], ["O", 0.1393, 0.2214, 0.533], ["O", 0.6357, 0.5025, 0.765], ["Al", 0.0175, 0.5319, 0.7235], ["O", 0.208, 0.1735, 0.8078], ["O", 0.8281, 0.0352, 0.2641], ["O", 0.2866, 0.2878, 0.3194], ["O", 0.7114, 0.095, 0.3564], ["H", 0.1187, 0.9294, 0.2213], ["H", 0.3197, 0.0259, 0.2701], ["H", 0.544, 0.4282, 0.2299], ["H", 0.67, 0.622, 0.265], ["H", 0.1968, 0.0858, 0.9121], ["H", 0.4427, 0.998, 0.9169], ["H", 0.13, 0.5269, 0.8786], ["H", 0.2812, 0.0188, 0.8874]]}, "definitions": "The barrier for holes is the channel's valence edge less the insulator's, and that for electrons is the insulator's conduction edge less the channel's. By our own rule, the glass's valence edge passes over one filled level for every 20 anions, which in oxides usually puts it 0.2 to 0.7 eV under the highest, and with nitrogen can put it further. Its conduction edge passes over up to as many empty levels that are spread over fewer than ten atoms.", "run_times": ["r²SCAN and HSE06 on the channel in our DFT code, 2 runs (3 to 12 atoms): 8 to 30 s each on 16 vCPUs (AMD EPYC, Intel Xeon).", "melt, quench and vibrations of the glass with PET-MAD, 6 runs (120 atoms): 1,011 to 3,952 s each on 4 vCPUs (AMD EPYC, Intel Xeon).", "r²SCAN relaxation of the glass in our DFT code, 6 runs (120 atoms): 106 to 282 s each on 16 vCPUs (AMD EPYC, Intel Xeon).", "levels of the glass in our DFT code, once with HSE06 and twice with dielectric-dependent PBE0, 6 runs (120 atoms): 231 to 403 s each on 16 vCPUs (AMD EPYC, Intel Xeon).", "melt and quench of the film with PET-MAD, 16 runs (142 atoms): 1,057 to 2,315 s each on 4 vCPUs (AMD EPYC, Intel Xeon).", "relaxation of the sheet on the film with PET-MAD and D3, 16 runs (178 atoms): 327 to 498 s each on 4 vCPUs (Intel Xeon).", "r²SCAN+rVV10 relaxation of the stack in our DFT code, 16 runs (178 atoms): 44 to 148 s each on 16 vCPUs (AMD EPYC, Intel Xeon)."]}